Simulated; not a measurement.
{"material": "amorphous Ga₀.₆Sr₀.₄O₁.₃ on 4H-SiC", "family": "amorphous insulators on GaN and silicon carbide", "design": {"channel": "4H-SiC", "host": "Ga", "guest": "Sr", "share": 0.4, "nitrogen": 0}, "what": "one cell of amorphous Ga₀.₆Sr₀.₄O₁.₃", "formula": "Ga30Sr20O65", "method": "Quenched from the melt with the learned potential PET-MAD, which also gave the vibrations, and relaxed with its cell in r²SCAN (our DFT code). The gap with vibrations is from one snapshot, so its difference from the gap at rest is noisy. A gap is at Γ. It passes over one filled level for every 20 anions, and up to as many empty ones that are spread over fewer than ten atoms. The optical permittivity is from r²SCAN in VASP.", "check_against_measurements": {"summary": "Barriers for holes were compared with 18 photoemission values from three groups, mostly of simple oxides on GaN. A change of insulator within one group's values was 0.63 eV off, against 1.03 eV for predicting no change, but among the metal oxides alone it was hardly better than predicting no change. Barriers for electrons failed the same check (1.6 eV off, no better than no change), and oxynitrides, the interface's own dipole and the other properties are unchecked.", "properties": {"barrier for holes": {"bar": "missed, with an error in a change of 0.63 eV, where 0.5 was allowed and predicting no change gives 1.03", "least_change_taken_as_resolved": "0.65 eV"}}, "failed": {"barrier for electrons": "an error in a change of 1.63 eV, against a bar of 0.50 and 1.60 for predicting no change"}}, "known_limit": "Against 12 measured cases on GaN and SiC, ten of this method's conduction edges were within about 0.8 eV, as often high as low. MgO's was about 3 eV too low, and that of an oxide of Al and Ti 1.5 eV too high. So a change in the barrier for electrons between insulators was no better than predicting none.", "caveats": ["By our own rule, a cell is partly crystallised if its cations' strongest Bragg peak is over half a perfect crystal's. Glassy ones have 0.15 to 0.4 of it, and some lie between.", "The hybrid's gaps of these glasses can miss those of real films by about 2 eV either way. Silica's is 9.9 eV against a measured 8.9 (Afanas'ev and Stesmans, 2000), and MgO's barriers on GaN are 2.3 eV for holes and 0.1 for electrons, against a measured 1.2 and 2.8 (Supardan and colleagues, 2019)."], "quench_ps": 14.1, "partly_crystallised": false, "density_g_cm3": 4.668, "optical_permittivity_zz": 3.152, "gap_ev": {"r2scan": 2.719, "hse06": 3.774, "dielectric_dependent_pbe0": 5.131, "dielectric_dependent_pbe0_with_vibrations": 4.901}, "cations": {"Ga": {"anions_around": 4.133, "median_bond_angstrom": 1.85}, "Sr": {"anions_around": 6.55, "median_bond_angstrom": 2.604}}, "largest_force_left_ev_angstrom": 0.026, "structure_from_learned_potential": {"lattice_angstrom": [[12.056, 0.0, 0.0], [0.0, 12.056, 0.0], [0.0, 0.0, 12.056]], "sites_fractional": [["O", 0.7088, 0.994, 0.4344], ["Sr", 0.7407, 0.8305, 0.153], ["Sr", 0.3503, 0.6547, 0.8712], ["O", 0.1033, 0.1109, 0.4038], ["Sr", 0.8939, 0.0884, 0.3681], ["O", 0.5252, 0.0368, 0.5697], ["Sr", 0.5779, 0.2736, 0.2437], ["Ga", 0.5478, 0.2282, 0.914], ["O", 0.9577, 0.7037, 0.5252], ["O", 0.3207, 0.7531, 0.0672], ["O", 0.9813, 0.3576, 0.2786], ["O", 0.5789, 0.5275, 0.286], ["O", 0.8099, 0.51, 0.3788], ["O", 0.6947, 0.7114, 0.313], ["O", 0.383, 0.6956, 0.6471], ["Sr", 0.7792, 0.7984, 0.4755], ["Sr", 0.2225, 0.7013, 0.2533], ["O", 0.0168, 0.9372, 0.6999], ["O", 0.7714, 0.6294, 0.6161], ["Sr", 0.2987, 0.9263, 0.9504], ["Ga", 0.0356, 0.2513, 0.1806], ["Ga", 0.2496, 0.3676, 0.2892], ["Ga", 0.7217, 0.5608, 0.2455], ["Sr", 0.5825, 0.6931, 0.6883], ["Ga", 0.0545, 0.6701, 0.8918], ["O", 0.4596, 0.8332, 0.8505], ["Ga", 0.944, 0.652, 0.1307], ["Ga", 0.4462, 0.7814, 0.146], ["Ga", 0.5222, 0.0527, 0.0747], ["Sr", 0.1694, 0.4505, 0.0264], ["O", 0.498, 0.0813, 0.3494], ["O", 0.5463, 0.5646, 0.8418], ["O", 0.428, 0.7018, 0.277], ["O", 0.1258, 0.8087, 0.8955], ["O", 0.0136, 0.2975, 0.0321], ["Ga", 0.6953, 0.0344, 0.5816], ["O", 0.3118, 0.9761, 0.3673], ["O", 0.4768, 0.3113, 0.8057], ["O", 0.9404, 0.8073, 0.116], ["Sr", 0.0414, 0.5067, 0.4116], ["O", 0.6785, 0.1523, 0.8758], ["Ga", 0.704, 0.2709, 0.5093], ["O", 0.8526, 0.9859, 0.9769], ["O", 0.0964, 0.3412, 0.8033], ["Ga", 0.0924, 0.238, 0.9165], ["O", 0.0124, 0.6626, 0.271], ["O", 0.7467, 0.4057, 0.186], ["O", 0.5544, 0.2756, 0.4818], ["Sr", 0.031, 0.9849, 0.0632], ["Ga", 0.8331, 0.3703, 0.3038], ["Ga", 0.0977, 0.7523, 0.5218], ["Ga", 0.1069, 0.0608, 0.72], ["O", 0.4001, 0.3638, 0.3006], ["O", 0.8184, 0.4048, 0.8659], ["O", 0.0256, 0.5958, 0.0208], ["Ga", 0.2619, 0.6208, 0.608], ["O", 0.7648, 0.1649, 0.6011], ["Ga", 0.5614, 0.9591, 0.4164], ["Ga", 0.7215, 0.5279, 0.5099], ["O", 0.7656, 0.2516, 0.37], ["O", 0.5341, 0.8177, 0.4548], ["Sr", 0.8522, 0.877, 0.8075], ["Sr", 0.7467, 0.5746, 0.9179], ["O", 0.1548, 0.8864, 0.4991], ["O", 0.2536, 0.4736, 0.6523], ["Ga", 0.1824, 0.2072, 0.4924], ["Ga", 0.4895, 0.4375, 0.8996], ["O", 0.071, 0.0981, 0.8663], ["O", 0.5772, 0.5848, 0.5003], ["O", 0.2241, 0.5024, 0.221], ["O", 0.2491, 0.0352, 0.1186], ["O", 0.8784, 0.8916, 0.3345], ["Sr", 0.2922, 0.2744, 0.7436], ["O", 0.616, 0.9436, 0.9914], ["Ga", 0.5543, 0.6729, 0.3664], ["O", 0.5685, 0.727, 0.0726], ["Sr", 0.5503, 0.0021, 0.7853], ["O", 0.1493, 0.7212, 0.6671], ["O", 0.748, 0.3965, 0.5774], ["Sr", 0.7975, 0.3018, 0.0203], ["O", 0.1598, 0.5706, 0.8448], ["O", 0.2391, 0.9649, 0.7384], ["O", 0.2436, 0.244, 0.9549], ["Sr", 0.4313, 0.5154, 0.1591], ["O", 0.9328, 0.6838, 0.7979], ["Ga", 0.7261, 0.0561, 0.987], ["O", 0.1242, 0.1833, 0.6343], ["O", 0.9611, 0.1235, 0.1872], ["Ga", 0.4624, 0.1544, 0.4837], ["O", 0.468, 0.9358, 0.167], ["Ga", 0.5806, 0.7983, 0.9379], ["O", 0.7957, 0.622, 0.123], ["O", 0.5689, 0.3492, 0.0082], ["O", 0.6569, 0.1243, 0.1092], ["O", 0.9996, 0.4952, 0.641], ["O", 0.1974, 0.6425, 0.4666], ["Ga", 0.16, 0.9743, 0.374], ["Ga", 0.1195, 0.4743, 0.7346], ["Ga", 0.9199, 0.6261, 0.6561], ["Ga", 0.2838, 0.1815, 0.0861], ["O", 0.3629, 0.4822, 0.9717], ["Ga", 0.9838, 0.817, 0.2662], ["O", 0.4559, 0.1016, 0.9413], ["O", 0.6978, 0.7588, 0.8558], ["Sr", 0.8843, 0.3237, 0.7129], ["O", 0.1841, 0.3476, 0.4277], ["O", 0.3328, 0.2025, 0.5406], ["Sr", 0.4284, 0.4308, 0.483], ["Sr", 0.3499, 0.8806, 0.5588], ["Ga", 0.1333, 0.8499, 0.7478], ["O", 0.1172, 0.8867, 0.2577], ["O", 0.1927, 0.2655, 0.185], ["Ga", 0.3667, 0.0319, 0.24], ["O", 0.7067, 0.9178, 0.6718], ["O", 0.4212, 0.1581, 0.1577]]}, "structure_after_r2scan": {"lattice_angstrom": [[12.384, 0.19, -0.153], [0.19, 12.096, 0.227], [-0.153, 0.227, 11.608]], "sites_fractional": [["O", 0.6999, 0.9907, 0.4391], ["Sr", 0.7251, 0.8465, 0.1646], ["Sr", 0.3415, 0.6613, 0.8717], ["O", 0.1294, 0.1298, 0.3661], ["Sr", 0.8783, 0.0831, 0.3807], ["O", 0.541, 0.0467, 0.5826], ["Sr", 0.5792, 0.3134, 0.233], ["Ga", 0.5399, 0.2316, 0.8903], ["O", 0.9577, 0.7017, 0.5185], ["O", 0.3276, 0.7637, 0.0718], ["O", 0.9846, 0.3558, 0.2795], ["O", 0.585, 0.5283, 0.2699], ["O", 0.8126, 0.5079, 0.3751], ["O", 0.689, 0.7118, 0.327], ["O", 0.3811, 0.661, 0.6349], ["Sr", 0.782, 0.8003, 0.484], ["Sr", 0.2159, 0.7248, 0.2467], ["O", 0.0159, 0.9426, 0.7226], ["O", 0.7737, 0.6247, 0.6122], ["Sr", 0.2968, 0.9396, 0.9501], ["Ga", 0.0603, 0.2336, 0.2188], ["Ga", 0.2573, 0.3878, 0.3048], ["Ga", 0.7217, 0.5718, 0.2441], ["Sr", 0.5801, 0.6761, 0.6915], ["Ga", 0.0591, 0.6628, 0.8892], ["O", 0.4692, 0.8184, 0.8507], ["Ga", 0.9326, 0.6709, 0.1167], ["Ga", 0.4517, 0.792, 0.1494], ["Ga", 0.5184, 0.0784, 0.0828], ["Sr", 0.1607, 0.4479, 0.0413], ["O", 0.4695, 0.0566, 0.3695], ["O", 0.5275, 0.5586, 0.8546], ["O", 0.4308, 0.7141, 0.2894], ["O", 0.1444, 0.788, 0.9011], ["O", 0.0418, 0.2628, 0.0473], ["Ga", 0.7037, 0.0362, 0.594], ["O", 0.2968, 0.9304, 0.3454], ["O", 0.4585, 0.3267, 0.7898], ["O", 0.9192, 0.8276, 0.0879], ["Sr", 0.0416, 0.5175, 0.3985], ["O", 0.6524, 0.1485, 0.8378], ["Ga", 0.7083, 0.2676, 0.5017], ["O", 0.8607, 0.065, 0.9487], ["O", 0.0886, 0.324, 0.7957], ["Ga", 0.1167, 0.2307, 0.9215], ["O", 0.0084, 0.6846, 0.2584], ["O", 0.7567, 0.4154, 0.1658], ["O", 0.5617, 0.2687, 0.4717], ["Sr", 0.0222, 0.0132, 0.0516], ["Ga", 0.8391, 0.3744, 0.2937], ["Ga", 0.0877, 0.7608, 0.5122], ["Ga", 0.1189, 0.051, 0.7181], ["O", 0.4026, 0.3909, 0.323], ["O", 0.8217, 0.3801, 0.8882], ["O", 0.0177, 0.5966, 0.0228], ["Ga", 0.251, 0.6098, 0.601], ["O", 0.7849, 0.1568, 0.5853], ["Ga", 0.5587, 0.9505, 0.4462], ["Ga", 0.7273, 0.5226, 0.5091], ["O", 0.764, 0.2586, 0.3561], ["O", 0.5333, 0.8089, 0.485], ["Sr", 0.8409, 0.8621, 0.8407], ["Sr", 0.716, 0.5243, 0.9561], ["O", 0.1177, 0.9026, 0.4808], ["O", 0.2384, 0.4638, 0.6471], ["Ga", 0.1917, 0.2102, 0.4833], ["Ga", 0.4629, 0.4353, 0.9075], ["O", 0.1302, 0.0882, 0.8745], ["O", 0.5814, 0.5698, 0.5023], ["O", 0.2157, 0.5205, 0.2308], ["O", 0.2591, 0.0524, 0.1274], ["O", 0.8635, 0.8952, 0.3227], ["Sr", 0.2837, 0.2659, 0.7389], ["O", 0.6636, 0.9216, 0.9578], ["Ga", 0.5543, 0.6716, 0.3764], ["O", 0.5717, 0.7333, 0.0847], ["Sr", 0.5431, 0.9864, 0.7839], ["O", 0.1603, 0.7296, 0.6562], ["O", 0.7413, 0.3877, 0.5813], ["Sr", 0.8414, 0.2616, 0.0463], ["O", 0.1541, 0.555, 0.8441], ["O", 0.2405, 0.9451, 0.7269], ["O", 0.2598, 0.263, 0.9589], ["Sr", 0.4146, 0.5429, 0.173], ["O", 0.951, 0.7001, 0.7826], ["Ga", 0.718, 0.0634, 0.9588], ["O", 0.1316, 0.1695, 0.6211], ["O", 0.9583, 0.1285, 0.205], ["Ga", 0.4673, 0.1569, 0.4876], ["O", 0.4761, 0.9452, 0.16], ["Ga", 0.5952, 0.7795, 0.935], ["O", 0.7904, 0.6421, 0.1251], ["O", 0.5527, 0.3369, 0.0028], ["O", 0.6602, 0.1123, 0.0978], ["O", 0.9897, 0.4894, 0.6405], ["O", 0.19, 0.6569, 0.4554], ["Ga", 0.1546, 0.9801, 0.3481], ["Ga", 0.111, 0.4623, 0.7326], ["Ga", 0.9184, 0.6241, 0.6538], ["Ga", 0.2941, 0.1993, 0.0999], ["O", 0.3496, 0.4885, 0.9887], ["Ga", 0.9707, 0.8355, 0.2464], ["O", 0.4569, 0.1008, 0.9364], ["O", 0.7033, 0.7136, 0.8605], ["Sr", 0.88, 0.3131, 0.7241], ["O", 0.1778, 0.3553, 0.433], ["O", 0.339, 0.2062, 0.5387], ["Sr", 0.4437, 0.4262, 0.5247], ["Sr", 0.3299, 0.8491, 0.5479], ["Ga", 0.128, 0.8423, 0.7524], ["O", 0.0975, 0.9049, 0.2279], ["O", 0.2075, 0.2817, 0.2], ["Ga", 0.3697, 0.0227, 0.2467], ["O", 0.7166, 0.9136, 0.6829], ["O", 0.4299, 0.1699, 0.1715]]}, "run_times": ["r²SCAN and HSE06 on the channel's crystal in our DFT code (8 atoms): 8 s on 16 vCPUs (Intel Xeon).", "melt, quench and vibrations of the glass with PET-MAD, 6 runs (115 atoms): 1,985 to 2,246 s each on 4 vCPUs (AMD EPYC).", "r²SCAN relaxation of the glass in our DFT code, 6 runs (115 atoms): 296 to 980 s each on 16 vCPUs (AMD EPYC, Intel Xeon).", "levels of the glass in our DFT code, once with HSE06 and twice with dielectric-dependent PBE0, 6 runs (115 atoms): 406 to 691 s each on 16 vCPUs (AMD EPYC, Intel Xeon).", "melt and quench of the insulator on the channel with PET-MAD, 10 runs (288 atoms): 1,038 to 6,557 s each on 16 vCPUs (AMD EPYC).", "r²SCAN relaxation of the stack in our DFT code, 10 runs (384 atoms): 240 to 430 s each on 16 vCPUs (AMD EPYC)."]}